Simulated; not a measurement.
{"formula": "RbAg2ThCl8", "space_group": "P-1", "property": "effective masses", "method": {"name": "r²SCAN+rVV10 without spin–orbit coupling or phonons, as the bare bands' conductivity masses, averaged over each edge's carriers at 300 K", "program": "The DFT code and BoltzTraP2 26.3.1", "known_error": "We have no test on magnets or on the bands of thorium, whose masses depend strongly on the functional."}, "notes": ["A carrier's mass is the harmonic mean over directions.", "The distance to the next band is the least at one k-point, among the states within 0.1 eV of the edge.", "The moments are held in their order, which a real crystal may have lost at 300 K. Another order, even of nearly the same energy, can halve or double a heavy mass.", "Values are capped at 50 mₑ. A heavier mass is only rough, and the interpolation's noise can make it far too light.", "In reality an actinide's 5f bands are much changed by spin–orbit coupling and by correlation, which are left out, so the figures for any edge that is made of them are only a rough guide.", "The remaining notes are on the crystal's structure and ground state.", "r²SCAN+rVV10 can choose the wrong magnetic order, or give one to a crystal that really has none."], "caution": "Some of these results are doubtful; see the notes after them.", "structure": {"cell": {"a": 6.403, "b": 6.258, "c": 9.183, "alpha": 99.34, "beta": 108.57, "gamma": 90.71}, "sites": [["Rb", "1a", 0, 0, 0], ["Ag", "2i", 0.4755, 0.3899, 0.8044], ["Th", "1b", 0, 0, 0.5], ["Cl", "2i", 0.2117, 0.489, 0.9571], ["Cl", "2i", 0.2387, 0.3724, 0.525], ["Cl", "2i", 0.2347, 0.8192, 0.3244], ["Cl", "2i", 0.3095, 0.9306, 0.7648]], "relaxed_in": "r²SCAN+rVV10", "starting_structure": "a calculated one from the Alexandria database"}, "values": {"electron_mass_mₑ": 2.3, "electron_masses_by_direction_mₑ": {"at 2° from a": 0.81, "at 17° from [111]": 19, "at 25° from b": "over 50"}, "electron_density_of_states_mass_mₑ": 8.1, "effective_density_of_conduction_states_at_300_K_per_cm3": 5.7e+20, "distance_to_the_next_conduction_band_of_its_spin_eV": 3.58, "hole_mass_mₑ": 1.0, "hole_masses_by_direction_mₑ": {"at 14° from a": 0.35, "at 5° from [111]": 7.8, "at 23° from [01−1]": "over 50"}, "hole_density_of_states_mass_mₑ": 4.2, "effective_density_of_valence_states_at_300_K_per_cm3": 2.2e+20, "distance_to_the_next_valence_band_of_its_spin_eV": 0.07}, "ground_state": {"method": "r²SCAN+rVV10", "program": "dft", "energy_above_hull_meV_per_atom": 105, "magnetic_order": "antiferromagnetic"}, "notes_on_the_results": {"notes": ["Electrons: 0.81 mₑ at 2° from a, 18.8 at 17° from [111] and 340 at 25° from b, with a harmonic mean of 2.33. Their density-of-states mass, with all bands and valleys, is 8.06 mₑ. At the edge's own wavevector, the next band of its spin lies 3.70 eV higher. Among the states within 0.1 eV of the edge, that vertical distance falls to about 3.58 eV.", "Holes: 0.35 mₑ at 14° from a, 7.77 at 5° from [111] and 390 at 23° from [01−1], with a harmonic mean of 1.00. Their density-of-states mass, with all bands and valleys, is 4.20 mₑ. At the edge's own wavevector, the next band of its spin lies 0.31 eV lower. Among the states within 0.1 eV of the edge, that vertical distance falls to about 0.07 eV.", "The gap of these bands, 0.17 eV, is well under HSE06's, 0.44, so their edges may be other states than the real ones, or have other shapes.", "The magnetic cell is twice as large as the crystal's primitive cell. That folds the bands, so the next band can be the same one, brought from another wavevector.", "The remaining notes are on the crystal's structure and ground state.", "In r²SCAN+rVV10, a gap as narrow as this crystal's is often half the real one, or less."]}, "run_times": {"this_property": ["r²SCAN+rVV10 single point with band energies, 7 runs (24 atoms, 160 k-points, spin-polarised): from 1.9 min (bands at 42 k-points) to 5.2 min (bands at 291 k-points) on 16 vCPUs, summing to 26 min.", "BoltzTraP2, band interpolation and Boltzmann transport (24 atoms, 8 bands, 789 irreducible k-points): 24 s on 4 vCPUs (Intel Xeon).", "Together these used 7.0 vCPU-hours."]}}